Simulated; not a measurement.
{"formula": "Ca2Rh4SnGe3", "space_group": "P-4m2", "property": "orbital make-up of the electronic states", "method": {"name": "r²SCAN, with Löwdin's projections of the states", "program": "our DFT code", "known_error": "In our tests on 61 crystals, our DFT code and VASP agreed within 0.05 eV on a centre and 1 point on a share nine times in ten, but another choice of orbitals often changes a share by 10 to 60% of itself, and typically moves a centre by 0.1 eV, or by 0.3 for an early metal's d and 0.7 for a metal's p."}, "notes": ["Our DFT code projects the states on free atoms' orbitals, made orthogonal by Löwdin's method, and our own script averages over energy, so counts and shares are approximate.", "A shell's centre is the mean energy of the middle 80% of its filled states, over all its element's atoms, and its marks are the means around their 10% and 90% points. Its count includes its share of the bonds, so a formally empty shell has one too.", "Energies are from the Fermi level, and states are counted down to −12 eV, or −17 for Sn 5s, Sn 5p, Ge 4s and Ge 4p. A shell may have gaps between its marks, so its centre is a mean and needn't be a level. Weight in a distant band can pull a mark far out, and the centre too.", "Densities of states are of both spins, and are converged to about 5%, except beside narrow peaks and in dips. Those at the Fermi level are averaged over about 0.1 eV, so beside a steep edge they take in its tail.", "The rest of the states lies in shells that aren't named, such as most elements' outer s, or in no orbital, as between the atoms. Most metals' empty p shells aren't projected on, so their neighbours' counts and shares take in part of that weight.", "The empty d shell of Ca is projected on for the shares, and not for the counts.", "The d shell of Ca is wide enough to take in part of the neighbours' states, so its weight at the Fermi level can be too high.", "These states are calculated without spin–orbit coupling, which would split Sn 5p."], "structure": {"cell": {"a": 4.234, "c": 10.363}, "sites": [["Ca", "2g", 0, 0.5, 0.2412], ["Rh", "1a", 0, 0, 0], ["Rh", "1b", 0.5, 0.5, 0], ["Rh", "2g", 0, 0.5, 0.6426], ["Sn", "1c", 0.5, 0.5, 0.5], ["Ge", "1d", 0, 0, 0.5], ["Ge", "2g", 0, 0.5, 0.8783]], "relaxed_in": "r²SCAN", "starting_structure": "a calculated one from the Alexandria database"}, "values": {"filled_shells": {"Rh 4d": {"electrons_per_atom": 8.5, "centre_eV": -2.78, "lower_mark_eV": -4.7, "upper_mark_eV": -1.3}, "Sn 5s": {"electrons_per_atom": 1.4, "centre_eV": -8.11, "lower_mark_eV": -10.8, "upper_mark_eV": -3.0}, "Sn 5p": {"electrons_per_atom": 2.7, "centre_eV": -3.67, "lower_mark_eV": -7.9, "upper_mark_eV": -0.6}, "Ge 4s": {"electrons_per_atom": 1.5, "centre_eV": -9.27, "lower_mark_eV": -10.5, "upper_mark_eV": -4.3}, "Ge 4p": {"electrons_per_atom": 2.9, "centre_eV": -3.62, "lower_mark_eV": -5.6, "upper_mark_eV": -0.9}}, "states_at_the_fermi_level_per_eV_per_atom": 0.46, "mean_states_per_eV_per_atom_in_ranges_from_the_fermi_level": {"−1.5 to 0 eV": 0.45, "−0.3 to 0 eV": 0.41, "0 to 0.3 eV": 0.51, "0 to 1.5 eV": 0.49}, "shares_at_the_fermi_level_percent": {"Rh 4d": 38, "Ge 4p": 25, "Ca 3d": 15, "Sn 5p": 10, "Ge 4s": 3, "Sn 5s": 1, "the rest": 7}, "states_at_the_fermi_level_per_eV_per_atom_of_its_element": {"Ca 3d": 0.35, "Rh 4d": 0.44, "Sn 5s": 0.044, "Sn 5p": 0.47, "Ge 4s": 0.041, "Ge 4p": 0.39}}, "ground_state": {"method": "r²SCAN", "program": "our DFT code", "energy_above_hull_meV_per_atom": 61, "magnetic_order": "none"}, "notes_on_the_results": {"notes": ["Within 1.5 eV of the Fermi level the density of states, per eV and atom and averaged over about 0.1 eV, is highest (0.55) at +0.15 eV. Within 1.5 eV of the Fermi level it is lowest (0.38) at −0.35 eV."]}, "run_times": {"this_property": ["Our DFT code, r²SCAN single point with density of states, 2 runs (10 atoms, 324 k-points, 1,792-point k-mesh for the density of states): 34 to 37 s each on 16 vCPUs (AMD EPYC).", "Of these, the runs added for the analysis of the shells (methods run: r²SCAN) used 9.9 vCPU-minutes.", "Of these, the runs added for the analysis of the Fermi level (methods run: r²SCAN) used 9.1 vCPU-minutes.", "A calculation may also rest on runs that weren't added for it."]}}